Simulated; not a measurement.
{"material": "amorphous SiO₂/largely crystalline HfO₂ with an oxide layer of 75% Ho and 25% Ce", "family": "dipole layers between amorphous silica and largely crystalline hafnia", "design": {"dopant": "Ho", "codopant": "Ce", "share": 25}, "added_cations_1e14_per_cm2": {"Ce": 1.81, "Ho": 5.44}, "method": "Learned potentials made this structure. NEP89 quenched the two films, and PET-MAD relaxed them, and then, with every mass set to 25 u, melted the middle of the stack at 5000 K, held it at 3200 K for 4.5 ps, cooled it to 1400 K in 9 ps and then to 100 K, and relaxed it. r²SCAN in our DFT code at 500 eV (PAW, Γ point, dipole correction) then relaxed it for up to 12 steps, towards 0.12 eV/Å. Atoms tagged 0 stayed where the potentials put them, and those tagged 2 moved as one body. The undoped stacks' and crystalline oxides' values were calculated beforehand in our DFT code, with the same PAW files. A threshold shift is the vacuum step of a blank, which is the same stack with a layer of HfO₂, less this stack's. The learned potential is poor for open 4f shells, so it melted Y in place of Ho, and only the DFT relaxation tells the two apart. There Ho is trivalent, with its 4f electrons held in the core, so their levels are left out of the gap.", "check_against_measurements": "This method missed its check: for six elements, differences between mean shifts were 0.32 V off, where 0.25 was allowed and predicting no change gives 0.44. That supports a large change's direction, and not its size. The other quantities are unchecked. No measured shift was compared for Ce. No measured shift was compared for Ho.", "limits": "There is no silicon channel, gate metal or fixed charge, and the layer was put at the interface by hand. The potentials have no explicit long-range electrostatics. PET-MAD's energies favour large dipoles more than r²SCAN's do, so it probably exaggerates differences between layers. The slab's free faces can set its gap. The melt's height is fixed by an assumed volume for each oxide, which the added thickness mostly repeats.", "note": "This is one small glass. Its step scatters from glass to glass by 0.6 to 1.2 V, depending on the layer, so only the mean of many is a prediction. A state's shares are as our DFT code divides it among the atoms, and another division would give other shares.", "caution": "Some of these results are doubtful; see the notes after them.", "zero_of_the_shifts": "The blank only adds HfO₂ to HfO₂, which should shift nothing, yet its vacuum step lies 0.26 ± 0.05 V from that of the stack with no layer, for an unknown cause. So the zero of these shifts is unsure by about that much, and those from the blank were mostly more negative than the measured ones.", "threshold_shift_of_all_cells_V": {"mean": -0.411, "standard_error": 0.067, "cells": 126, "mean_from_the_stack_with_no_layer": -0.133}, "r2SCAN": {"vacuum_step_hafnia_less_silica_eV": -1.203, "slab_gap_eV": 1.542, "highest_filled_state_shares": {"O": 0.95, "Si": 0.0, "Hf": 0.04, "Ho": 0.0, "Ce": 0.0}, "lowest_empty_state_shares": {"O": 0.03, "Si": 0.0, "Hf": 0.0, "Ho": 0.0, "Ce": 0.97}, "threshold_shift_V": 0.235, "largest_force_left_eV_per_angstrom": 0.112, "dopants": {"Ce": {"effective_coordination_number": 5.29, "oxygen_bond_angstrom": 2.224, "share_of_its_oxygens_on_Si": 0.31, "share_of_its_oxygens_on_Hf": 0.69}, "Ho": {"effective_coordination_number": 5.54, "oxygen_bond_angstrom": 2.269, "share_of_its_oxygens_on_Si": 0.46, "share_of_its_oxygens_on_Hf": 0.54}}, "Si_O_Si_bridges": 42, "oxygens_on_one_Si": 12, "O_O_bonds": 0}, "structure_from_the_learned_potentials": {"cell_angstrom": [10.5, 10.5, 29.0], "elements": "O O O Si O O Si O O Si Si Si O O Si Si O Si O Si O Si Si Si O O Si O Si O O O Si Si O O Si O O Si O O Si O O O O O O O O O O Si O Si Si O O Si O O O O O O O O Si O O O O Hf Hf O O O O O O O O Hf Hf O O Hf O O O Hf O O O O Hf Hf O O O O Hf O Hf O O O Hf O Hf Hf O O O O O Hf Hf Hf O O O Hf Hf O O Hf O Hf O O O Hf O Hf O O O O Hf O Hf O Ho O O O O O Ho O O O Ho O Ho Ho O O Ce O Ce O Ho", "tags": "011011110011110001000010000011011101011110111101000011001110011110001010212112212221211212111111112222111222212212111221122122111222221121122211111111111111111111111", "positions_angstrom": [[9.99, 1.163, 5.397], [5.877, 2.085, 10.401], [4.405, 9.471, 14.61], [6.334, 0.602, 7.187], [10.21, 8.496, 9.392], [3.68, 5.563, 12.97], [5.026, 5.849, 12.136], [9.592, 9.506, 11.853], [8.33, 4.993, 7.889], [7.31, 4.896, 9.153], [9.861, 2.025, 9.241], [2.5, 0.041, 11.823], [7.795, 0.626, 11.133], [10.361, 3.169, 10.307], [10.016, 8.405, 7.777], [2.273, 7.023, 7.007], [2.165, 5.665, 6.109], [5.734, 7.567, 9.764], [5.89, 4.426, 8.473], [10.462, 2.546, 6.186], [2.137, 4.033, 8.178], [7.879, 7.685, 5.963], [2.284, 3.033, 11.676], [8.198, 4.75, 6.272], [9.816, 9.944, 7.276], [5.176, 10.099, 6.635], [4.969, 8.501, 6.857], [7.59, 0.715, 6.168], [10.296, 2.685, 13.739], [6.85, 6.437, 9.457], [8.616, 7.689, 7.401], [5.834, 4.438, 11.738], [9.963, 4.748, 10.548], [8.621, 0.189, 12.454], [2.608, 6.528, 8.532], [4.67, 6.778, 10.81], [9.007, 10.452, 5.951], [10.233, 5.487, 11.962], [2.269, 4.405, 10.696], [7.129, 1.175, 9.805], [1.555, 9.498, 10.988], [3.49, 7.952, 6.412], [2.736, 9.385, 14.461], [7.475, 10.155, 13.48], [8.228, 2.207, 9.127], [6.099, 2.119, 13.115], [8.546, 9.016, 5.2], [6.17, 6.716, 12.965], [6.987, 0.029, 8.552], [0.841, 7.789, 7.056], [8.214, 6.169, 5.43], [1.482, 3.083, 5.825], [4.043, 10.171, 11.764], [5.427, 2.825, 11.828], [6.249, 7.796, 6.119], [5.566, 3.624, 7.074], [1.908, 5.193, 9.261], [0.326, 5.563, 9.428], [10.249, 0.588, 9.824], [2.477, 4.132, 6.593], [10.492, 2.224, 7.769], [1.2, 3.33, 12.942], [3.832, 2.887, 12.1], [6.419, 8.713, 10.626], [1.99, 1.503, 11.226], [5.664, 2.043, 7.387], [4.088, 3.887, 6.446], [4.992, 8.235, 8.445], [0.015, 9.638, 10.507], [6.736, 4.058, 6.026], [8.307, 4.684, 10.454], [9.41, 3.754, 5.842], [3.659, 0.36, 21.786], [9.175, 0.343, 19.698], [2.246, 5.617, 22.271], [2.508, 7.815, 14.03], [2.561, 5.563, 20.057], [8.867, 2.118, 23.751], [8.869, 9.114, 23.752], [7.664, 3.876, 18.201], [1.131, 0.368, 21.986], [6.382, 3.869, 21.986], [0.809, 9.118, 23.798], [6.326, 5.574, 17.852], [10.163, 0.367, 23.378], [7.814, 5.568, 16.179], [10.35, 3.714, 17.918], [2.247, 9.117, 22.272], [10.264, 5.653, 19.72], [8.868, 5.619, 23.753], [10.266, 2.156, 19.998], [9.059, 3.939, 19.713], [7.683, 7.191, 18.234], [5.315, 0.345, 17.93], [7.796, 5.584, 20.216], [10.481, 0.551, 18.034], [3.926, 7.379, 19.609], [6.519, 2.031, 18.43], [8.91, 7.362, 21.794], [3.617, 9.115, 23.744], [8.911, 0.362, 21.795], [0.809, 2.118, 23.799], [3.783, 3.955, 16.299], [2.574, 3.711, 17.978], [8.648, 7.394, 16.22], [6.383, 0.37, 21.986], [3.658, 3.864, 21.788], [1.13, 3.867, 21.983], [4.911, 7.367, 23.373], [10.25, 9.041, 19.699], [7.499, 9.118, 22.279], [2.245, 2.118, 22.271], [7.798, 0.389, 18.283], [6.057, 2.117, 23.8], [5.064, 5.61, 19.529], [7.079, 2.121, 16.28], [7.74, 2.145, 20.131], [4.91, 0.366, 23.372], [10.163, 3.866, 23.377], [1.155, 2.138, 18.553], [2.464, 2.25, 20.153], [1.132, 7.366, 21.985], [6.384, 7.369, 21.988], [3.888, 3.863, 19.681], [4.911, 3.867, 23.372], [6.057, 5.617, 23.8], [2.209, 9.31, 16.006], [6.581, 9.154, 18.283], [5.026, 2.086, 19.881], [7.497, 2.118, 22.278], [3.616, 2.115, 23.742], [3.618, 5.618, 23.743], [0.81, 5.616, 23.798], [10.163, 7.366, 23.377], [2.558, 9.096, 20.042], [9.067, 7.295, 19.706], [3.66, 7.363, 21.787], [7.335, 8.88, 16.348], [7.753, 9.078, 20.093], [8.908, 3.866, 21.795], [7.498, 5.618, 22.28], [6.057, 9.119, 23.799], [3.955, 0.322, 19.635], [2.633, 7.313, 17.98], [8.839, 3.497, 16.187], [9.107, 3.847, 13.869], [2.082, 10.452, 13.439], [2.362, 5.392, 15.709], [5.128, 3.644, 17.893], [5.07, 9.097, 19.809], [1.21, 5.592, 18.122], [5.201, 7.556, 17.805], [0.116, 2.463, 15.291], [4.21, 2.327, 15.344], [3.79, 7.314, 16.044], [10.247, 7.371, 17.519], [1.666, 5.88, 13.567], [5.703, 9.014, 12.539], [2.545, 0.599, 18.22], [9.409, 6.981, 14.425], [1.27, 9.257, 18.047], [5.056, 5.508, 16.208], [5.852, 1.026, 14.975], [9.607, 1.398, 12.982], [8.31, 5.741, 13.109]]}, "structure_after_r2SCAN": {"cell_angstrom": [10.5, 10.5, 29.0], "elements": "O O O Si O O Si O O Si Si Si O O Si Si O Si O Si O Si Si Si O O Si O Si O O O Si Si O O Si O O Si O O Si O O O O O O O O O O Si O Si Si O O Si O O O O O O O O Si O O O O Hf Hf O O O O O O O O Hf Hf O O Hf O O O Hf O O O O Hf Hf O O O O Hf O Hf O O O Hf O Hf Hf O O O O O Hf Hf Hf O O O Hf Hf O O Hf O Hf O O O Hf O Hf O O O O Hf O Hf O Ho O O O O O Ho O O O Ho O Ho Ho O O Ce O Ce O Ho", "tags": "011011110011110001000010000011011101011110111101000011001110011110001010212112212221211212111111112222111222212212111221122122111222221121122211111111111111111111111", "positions_angstrom": [[9.99, 1.163, 5.397], [5.928, 2.145, 10.319], [4.38, 9.372, 14.265], [6.334, 0.602, 7.187], [10.228, 8.459, 9.376], [3.786, 5.666, 13.054], [5.093, 5.922, 12.15], [9.678, 9.446, 11.776], [8.33, 4.993, 7.889], [7.31, 4.896, 9.153], [9.866, 2.013, 9.221], [2.664, 0.133, 11.475], [7.858, 0.636, 11.055], [10.382, 3.154, 10.275], [10.016, 8.405, 7.777], [2.273, 7.023, 7.007], [2.165, 5.665, 6.109], [5.792, 7.589, 9.725], [5.89, 4.426, 8.473], [10.462, 2.546, 6.186], [2.137, 4.033, 8.178], [7.879, 7.685, 5.963], [2.388, 3.06, 11.5], [8.198, 4.75, 6.272], [9.816, 9.944, 7.276], [5.176, 10.099, 6.635], [4.969, 8.501, 6.857], [7.59, 0.715, 6.168], [10.445, 2.589, 13.52], [6.862, 6.427, 9.44], [8.616, 7.689, 7.401], [5.879, 4.514, 11.685], [9.958, 4.723, 10.453], [8.691, 0.134, 12.337], [2.608, 6.528, 8.532], [4.734, 6.9, 10.849], [9.007, 10.452, 5.951], [10.272, 5.488, 11.827], [2.318, 4.516, 10.666], [7.156, 1.194, 9.755], [1.668, 9.562, 10.745], [3.49, 7.952, 6.412], [2.714, 9.428, 14.015], [7.5, 10.115, 13.313], [8.247, 2.216, 9.069], [6.209, 2.167, 12.971], [8.546, 9.016, 5.2], [6.294, 6.778, 12.906], [6.987, 0.029, 8.552], [0.841, 7.789, 7.056], [8.214, 6.169, 5.43], [1.482, 3.083, 5.825], [4.199, 10.224, 11.468], [5.496, 2.894, 11.73], [6.249, 7.796, 6.119], [5.566, 3.624, 7.074], [1.895, 5.215, 9.22], [0.299, 5.532, 9.317], [10.259, 0.581, 9.794], [2.477, 4.132, 6.593], [10.492, 2.224, 7.769], [1.295, 3.236, 12.738], [3.907, 2.955, 12.016], [6.58, 8.724, 10.502], [2.204, 1.594, 10.838], [5.664, 2.043, 7.387], [4.088, 3.887, 6.446], [4.992, 8.235, 8.445], [0.084, 9.631, 10.43], [6.736, 4.058, 6.026], [8.304, 4.649, 10.44], [9.41, 3.754, 5.842], [3.768, 0.397, 21.18], [9.271, 0.398, 19.107], [2.356, 5.654, 21.665], [2.407, 7.925, 13.481], [2.669, 5.597, 19.449], [8.977, 2.155, 23.145], [8.978, 9.151, 23.146], [7.714, 3.974, 17.637], [1.241, 0.404, 21.38], [6.492, 3.905, 21.38], [0.919, 9.155, 23.192], [6.343, 5.611, 17.262], [10.272, 0.403, 22.772], [7.93, 5.589, 15.408], [10.408, 3.818, 17.392], [2.357, 9.154, 21.666], [10.385, 5.7, 19.2], [8.978, 5.655, 23.147], [10.373, 2.195, 19.39], [9.165, 4.013, 19.138], [7.78, 7.136, 17.61], [5.41, 0.401, 17.242], [7.898, 5.636, 19.626], [10.537, 0.569, 17.458], [4.022, 7.428, 19.002], [6.606, 2.103, 17.886], [9.02, 7.398, 21.188], [3.727, 9.152, 23.138], [9.02, 0.399, 21.189], [0.918, 2.155, 23.193], [3.793, 4.004, 15.706], [2.629, 3.75, 17.391], [8.811, 7.402, 15.728], [6.493, 0.406, 21.38], [3.767, 3.901, 21.182], [1.239, 3.904, 21.377], [5.02, 7.404, 22.767], [10.328, 9.096, 19.168], [7.608, 9.155, 21.673], [2.355, 2.155, 21.665], [7.846, 0.434, 17.738], [6.166, 2.154, 23.193], [5.152, 5.65, 18.916], [7.162, 2.174, 15.805], [7.851, 2.212, 19.535], [5.02, 0.403, 22.766], [10.272, 3.903, 22.771], [1.211, 2.171, 17.906], [2.551, 2.283, 19.528], [1.242, 7.403, 21.379], [6.493, 7.405, 21.382], [3.945, 3.882, 19.077], [5.02, 3.904, 22.766], [6.167, 5.653, 23.194], [2.12, 9.333, 15.511], [6.691, 9.172, 17.694], [5.111, 2.107, 19.293], [7.607, 2.155, 21.672], [3.725, 2.152, 23.136], [3.727, 5.655, 23.137], [0.92, 5.653, 23.192], [10.272, 7.403, 22.771], [2.659, 9.138, 19.455], [9.173, 7.315, 19.115], [3.769, 7.4, 21.18], [7.538, 8.913, 15.815], [7.832, 9.064, 19.467], [9.017, 3.902, 21.189], [7.607, 5.655, 21.674], [6.167, 9.156, 23.193], [4.021, 0.372, 19.026], [2.737, 7.363, 17.403], [8.905, 3.516, 15.752], [9.235, 3.732, 13.554], [2.212, 10.639, 13.08], [2.297, 5.483, 15.33], [5.168, 3.671, 17.298], [5.156, 9.161, 19.166], [1.324, 5.637, 17.578], [5.297, 7.59, 17.174], [0.258, 2.434, 15.082], [4.183, 2.278, 14.928], [3.834, 7.294, 15.435], [10.333, 7.387, 17.068], [1.494, 6.026, 13.28], [5.786, 9.002, 12.355], [2.621, 0.635, 17.617], [9.833, 6.868, 14.07], [1.337, 9.275, 17.535], [5.092, 5.52, 15.636], [5.833, 0.967, 14.735], [9.731, 1.283, 12.857], [8.363, 5.645, 13.016]]}, "notes_on_the_results": {"known_limit": "Where our DFT code holds a lanthanide's 4f shell in the core, it uses pslibrary's PAW files with an added f projector. That projector was set by agreement with VASP, so a repeat in VASP isn't wholly independent. "}, "run_times": ["melt and quench of 2 cells with the learned potential PET-MAD, 64 runs (165 atoms): 2,097 to 5,542 s each on 4 vCPUs (AMD EPYC, Intel Xeon).", "r²SCAN relaxation in our DFT code, 128 runs (165 atoms): 341 to 6,477 s each on 16 vCPUs (AMD EPYC, Intel Xeon).", "HSE06 single point in our DFT code, 4 runs (165 atoms): 601 to 777 s each on 16 vCPUs (AMD EPYC)."]}